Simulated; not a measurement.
{"material": "P6/mmm TiB₂(0001) on P2₁/m MoTe₂(001)", "family": "joints between two conductors", "design": {"substrate": "MoTe2 P2_1/m", "film": "TiB2", "fit": 1}, "method": "One abrupt interface between two stoichiometric slabs in vacuum, at 0 K, with the film strained to the substrate. Indices are on the axes of each space group's standard setting. Each crystal was relaxed beforehand in r²SCAN+rVV10 in VASP. The learned potential PET-MAD ranked its faces and endings, and with D3 chose the arrangement, and but for magnetic metals and some other magnets set the film's thinning and inner displacements and each slab's far face, which DFT holds as they are. r²SCAN+rVV10 in our DFT code (PAW, 480 eV, dipole correction) relaxed up to 6 Å on each side of the interface, and the same atoms of each slab alone, for up to three pairs of endings. The values are those of the pair with the highest work of separation less the cost of its two cuts, which is the potential's less what the bare slabs gain in DFT.", "check_against_measurements": {"summary": "The works were compared with published values for 30 pairs. The 6 pairs of solid elements, whose values rest on estimated surface energies, were 0.27 J/m² off (root mean square), but the 24 of a metal on a carbide, nitride or boride, mostly measured as liquid drops and then raised by 28% (the median by which the solid metals' calculated surface energies exceed their liquids' measured surface tensions), were 1.3 J/m² too high on average, and their differences hardly beat predicting none (1.15 against 1.26 J/m²). The work functions of 41 faces, nearly all of elements, were 0.31 eV off, and 0.11 eV too low on average. Works between other compounds, and the distance, are unchecked. About a fifth of the library was added after this comparison: most of its magnets, ordered alloys and semimetals, every crystal of over 24 atoms, and those with Pr, Nd or a noble gas.", "properties": {"work of separation": {"bar": "missed, with an error in a change of 1.18 J/m², against a bar of 0.45 and 1.44 for predicting no change", "least_change_taken_as_resolved": "1.45 J/m²"}, "contact potential": {"bar": "missed, with an error in a change of 0.41 eV, against a bar of 0.30 and 0.82 for predicting no change", "least_change_taken_as_resolved": "0.45 eV"}}}, "warnings": ["Nothing tests how far the two crystals would react in time, or whether this interface could be grown. Other faces, endings or oxygen contents can give very different values."], "caution": "Some of these results are doubtful; see the notes after them.", "substrate": {"formula": "MoTe2", "space_group": "P2_1/m", "lattice_lengths_A": [6.331, 3.497, 14.167], "face": "(001)", "cells_in_the_ending": 1, "outer_planes_before_relaxing": "Te, Te at 0.6 Å, Mo₂ at 2.1 Å", "on_the_relaxed_bare_face": "each element's outermost atom lies at a depth of 0.0 Å for Te and 1.9 Å for Mo", "bare_work_function_eV": 4.77}, "film": {"formula": "TiB2", "space_group": "P6/mmm", "lattice_lengths_A": [3.026, 3.026, 3.219], "face": "(0001)", "cells_in_the_ending": 1, "outer_planes_before_relaxing": "Ti, B₂ at 1.6 Å", "on_the_relaxed_bare_face": "each element's outermost atom lies at a depth of 0.0 Å for Ti and 1.5 Å for B", "note": "The lattice lengths are the unstrained crystal's, and the bare levels the strained film's.", "bare_work_function_eV": 4.85}, "fit": "8 cells of TiB₂(0001) on 3 of MoTe₂(001), with [11-20] along [100], in 66.4 Å² and 132 atoms; the film is strained by +4.6% and +0.1% in the plane and −0.2% along its normal", "values": {"work_of_separation_J_per_m2": 2.27, "shortest_distance_across_A": 2.66, "contact_potential_eV": 0.08}, "standard_errors": {}, "definitions": {"work_of_separation_J_per_m2": "The energy to part the interface into two relaxed slabs, with the film still strained.", "shortest_distance_across_A": "The shortest distance between an atom of the substrate and one of the film.", "contact_potential_eV": "The film's work function less the substrate's, on the bare faces that join."}, "search": ["the learned potential PET-MAD, with D3's dispersion, relaxed 32 placings of 4 pairs of endings, and has a work of separation of 2.73 J/m² for this one", "MoTe₂ ends, before relaxing and in one cell of its face, in Te, Te at 0.6 Å, Mo₂ at 2.1 Å", "TiB₂ ends, before relaxing and in one cell of its face, in Ti, B₂ at 1.6 Å"], "other_endings": ["in the same DFT with MoTe₂ ending in another arrangement of the same planes, which ranks 0.00 J/m² behind: contact potential +0.08 eV and work of separation 2.27 J/m², with a bare work function of 4.77 eV for MoTe₂ and Ti–Te nearest across (its joined cell's furthest atom, of Te, moved 1.05 Å; less sure, for a slab that may have changed form)", "another pair of endings ties with the first, in this ranking or in the potential's alone, so its values could have come first"], "bonding": "shortest distance across 2.66 Å (Ti–Te, the film's atom first); contacts within 1.17 times their covalent radii and 0.7 Å of both atoms' shortest: Ti–Te 21.1 per nm² at 2.66–2.88 Å", "structure": {"cell_A": [[0.0, 6.331, 0.0], [-10.492, 0.0, 0.0], [0.0, 0.0, 38.4]], "symbols": "Te Te Mo Mo Te Te Te Te Mo Mo Te Te Te Te Mo Mo Te Te Te Te Mo Mo Te Te Te Te Mo Mo Te Te Te Te Mo Mo Te Te B B Ti B B Ti B B Ti B B Ti B B Ti B B Ti B B Ti B B Ti B B Ti B B Ti B B Ti B B Ti B B Ti B B Ti B B Ti B B Ti B B Ti B B Ti B B Ti B B Ti B B Ti B B Ti B B Ti B B Ti B B Ti B B Ti B B Ti B B Ti B B Ti B B Ti B B Ti B B Ti", "substrate_atoms": 36, "positions_from_the_learned_potential_A": [[-6.12, 5.04, 7.11], [-4.37, 1.9, 7.68], [-4.37, 4.38, 9.07], [-6.12, 0.33, 9.27], [-6.12, 2.8, 10.61], [-4.37, 6.0, 11.21], [-4.36, 3.5, 14.21], [-6.06, 0.25, 14.6], [-6.24, 4.13, 16.08], [-4.36, 1.81, 16.23], [-4.36, 5.64, 17.54], [-6.1, 2.49, 18.23], [-2.62, 5.04, 7.11], [-0.87, 1.9, 7.68], [-0.87, 4.38, 9.07], [-2.62, 0.33, 9.27], [-2.62, 2.8, 10.61], [-0.87, 6.0, 11.21], [-0.84, 3.44, 14.09], [-2.66, 0.25, 14.6], [-2.48, 4.14, 16.08], [-1.09, 1.75, 16.15], [-0.87, 5.63, 17.87], [-2.62, 2.48, 18.23], [-9.61, 5.04, 7.11], [-7.87, 1.9, 7.68], [-7.87, 4.38, 9.07], [-9.62, 0.33, 9.27], [-9.62, 2.8, 10.61], [-7.87, 6.0, 11.21], [-7.87, 3.43, 14.08], [-9.61, 0.33, 14.73], [-9.6, 4.16, 15.99], [-7.63, 1.75, 16.16], [-7.85, 5.63, 17.86], [-9.61, 2.35, 17.86], [-5.24, 0.91, 31.29], [-6.12, 2.49, 31.28], [-6.99, 0.91, 29.83], [-5.24, 0.91, 28.2], [-6.11, 2.49, 28.2], [-6.99, 0.91, 26.61], [-5.24, 0.91, 25.0], [-6.11, 2.49, 25.0], [-6.99, 0.9, 23.41], [-5.25, 0.9, 21.8], [-6.12, 2.49, 21.83], [-7.02, 0.88, 20.3], [-2.61, 5.66, 31.29], [-3.5, 0.91, 31.28], [-4.36, 5.65, 29.83], [-2.62, 5.66, 28.2], [-3.49, 0.91, 28.2], [-4.36, 5.66, 26.61], [-2.62, 5.66, 25.0], [-3.49, 0.91, 25.0], [-4.36, 5.65, 23.4], [-2.61, 5.66, 21.81], [-3.48, 0.9, 21.8], [-4.37, 5.65, 20.3], [-5.24, 4.07, 31.29], [-6.12, 5.65, 31.28], [-6.99, 4.07, 29.83], [-5.24, 4.07, 28.2], [-6.11, 5.66, 28.2], [-6.99, 4.07, 26.61], [-5.24, 4.07, 25.0], [-6.11, 5.66, 25.0], [-6.98, 4.08, 23.41], [-5.24, 4.07, 21.81], [-6.12, 5.66, 21.81], [-7.0, 4.12, 20.29], [-2.61, 2.49, 31.29], [-3.5, 4.07, 31.28], [-4.36, 2.49, 29.83], [-2.62, 2.49, 28.2], [-3.49, 4.07, 28.2], [-4.36, 2.49, 26.61], [-2.62, 2.49, 25.0], [-3.49, 4.07, 25.0], [-4.36, 2.49, 23.4], [-2.61, 2.49, 21.83], [-3.49, 4.07, 21.8], [-4.36, 2.48, 20.35], [-10.48, 0.91, 31.29], [-0.87, 2.49, 31.28], [-1.74, 0.91, 29.83], [-10.48, 0.91, 28.2], [-0.87, 2.49, 28.2], [-1.74, 0.91, 26.61], [-10.48, 0.91, 25.0], [-0.86, 2.49, 25.0], [-1.74, 0.9, 23.41], [-10.49, 0.9, 21.82], [-0.88, 2.49, 21.82], [-1.71, 0.88, 20.3], [-7.86, 5.66, 31.29], [-8.74, 0.91, 31.28], [-9.61, 5.65, 29.83], [-7.86, 5.66, 28.2], [-8.73, 0.91, 28.2], [-9.61, 5.66, 26.61], [-7.86, 5.66, 25.0], [-8.73, 0.91, 25.0], [-9.61, 5.65, 23.41], [-7.87, 5.66, 21.83], [-8.74, 0.9, 21.82], [-9.61, 5.63, 20.25], [-10.48, 4.07, 31.29], [-0.87, 5.65, 31.28], [-1.74, 4.07, 29.83], [-10.48, 4.07, 28.2], [-0.87, 5.66, 28.2], [-1.74, 4.07, 26.61], [-10.48, 4.07, 25.0], [-0.86, 5.66, 25.0], [-1.74, 4.08, 23.41], [-10.49, 4.08, 21.82], [-0.86, 5.66, 21.83], [-1.73, 4.12, 20.29], [-7.86, 2.49, 31.29], [-8.74, 4.07, 31.28], [-9.61, 2.49, 29.83], [-7.86, 2.49, 28.2], [-8.73, 4.07, 28.2], [-9.61, 2.49, 26.61], [-7.86, 2.49, 25.0], [-8.73, 4.07, 25.0], [-9.61, 2.49, 23.41], [-7.85, 2.49, 21.82], [-8.73, 4.08, 21.82], [-9.61, 2.49, 20.43]], "relaxed_positions_A": [[-6.12, 5.04, 7.11], [-4.37, 1.9, 7.68], [-4.37, 4.38, 9.07], [-6.12, 0.33, 9.27], [-6.12, 2.8, 10.61], [-4.37, 6.0, 11.21], [-4.37, 3.41, 14.1], [-6.06, 0.25, 14.63], [-6.06, 4.12, 16.04], [-4.37, 1.79, 16.25], [-4.37, 5.68, 17.58], [-6.12, 2.51, 18.26], [-2.62, 5.04, 7.11], [-0.87, 1.9, 7.68], [-0.87, 4.38, 9.07], [-2.62, 0.33, 9.27], [-2.62, 2.8, 10.61], [-0.87, 6.0, 11.21], [-0.87, 3.52, 14.14], [-2.68, 0.25, 14.63], [-2.69, 4.12, 16.04], [-1.14, 1.81, 16.15], [-0.92, 5.63, 18.12], [-2.61, 2.51, 18.26], [-9.61, 5.04, 7.11], [-7.87, 1.9, 7.68], [-7.87, 4.38, 9.07], [-9.62, 0.33, 9.27], [-9.62, 2.8, 10.61], [-7.87, 6.0, 11.21], [-7.86, 3.51, 14.13], [-9.61, 0.4, 14.79], [-9.61, 4.22, 16.0], [-7.59, 1.81, 16.15], [-7.82, 5.63, 18.11], [-9.61, 2.37, 17.81], [-5.24, 0.87, 31.37], [-6.12, 2.45, 31.36], [-6.99, 0.86, 29.91], [-5.24, 0.87, 28.28], [-6.12, 2.45, 28.28], [-6.99, 0.87, 26.69], [-5.24, 0.87, 25.08], [-6.11, 2.45, 25.08], [-6.99, 0.86, 23.49], [-5.25, 0.86, 21.88], [-6.12, 2.45, 21.9], [-7.01, 0.86, 20.37], [-2.62, 5.61, 31.37], [-3.5, 0.86, 31.36], [-4.37, 5.61, 29.91], [-2.62, 5.61, 28.28], [-3.49, 0.87, 28.28], [-4.37, 5.61, 26.69], [-2.62, 5.61, 25.08], [-3.49, 0.87, 25.08], [-4.37, 5.62, 23.49], [-2.62, 5.62, 21.88], [-3.49, 0.86, 21.88], [-4.37, 5.6, 20.38], [-5.24, 4.03, 31.37], [-6.12, 5.61, 31.36], [-6.99, 4.03, 29.91], [-5.24, 4.03, 28.28], [-6.12, 5.61, 28.28], [-6.99, 4.03, 26.69], [-5.24, 4.03, 25.08], [-6.11, 5.61, 25.08], [-6.99, 4.03, 23.49], [-5.24, 4.03, 21.89], [-6.11, 5.62, 21.88], [-6.99, 4.07, 20.39], [-2.62, 2.45, 31.37], [-3.5, 4.03, 31.36], [-4.37, 2.45, 29.91], [-2.62, 2.45, 28.28], [-3.49, 4.03, 28.28], [-4.37, 2.45, 26.69], [-2.62, 2.45, 25.08], [-3.49, 4.03, 25.08], [-4.37, 2.45, 23.49], [-2.62, 2.45, 21.9], [-3.49, 4.03, 21.89], [-4.37, 2.44, 20.41], [-10.49, 0.87, 31.37], [-0.88, 2.45, 31.36], [-1.75, 0.86, 29.91], [-10.49, 0.87, 28.28], [-0.87, 2.45, 28.28], [-1.74, 0.87, 26.69], [-10.49, 0.87, 25.08], [-0.87, 2.45, 25.08], [-1.75, 0.86, 23.49], [-10.49, 0.86, 21.89], [-0.87, 2.45, 21.89], [-1.72, 0.86, 20.37], [-7.86, 5.61, 31.37], [-8.75, 0.86, 31.36], [-9.61, 5.61, 29.91], [-7.87, 5.61, 28.28], [-8.74, 0.87, 28.28], [-9.61, 5.61, 26.69], [-7.87, 5.61, 25.08], [-8.74, 0.87, 25.08], [-9.61, 5.61, 23.49], [-7.87, 5.61, 21.9], [-8.74, 0.86, 21.89], [-9.61, 5.57, 20.34], [-10.49, 4.03, 31.37], [-0.88, 5.61, 31.36], [-1.75, 4.03, 29.91], [-10.49, 4.03, 28.28], [-0.87, 5.61, 28.28], [-1.74, 4.03, 26.69], [-10.49, 4.03, 25.08], [-0.87, 5.61, 25.08], [-1.74, 4.03, 23.49], [-10.49, 4.03, 21.89], [-0.86, 5.61, 21.9], [-1.75, 4.07, 20.39], [-7.86, 2.45, 31.37], [-8.75, 4.03, 31.36], [-9.61, 2.45, 29.91], [-7.87, 2.45, 28.28], [-8.74, 4.03, 28.28], [-9.61, 2.45, 26.69], [-7.87, 2.45, 25.08], [-8.74, 4.03, 25.08], [-9.61, 2.45, 23.5], [-7.86, 2.45, 21.89], [-8.74, 4.03, 21.89], [-9.61, 2.44, 20.47]], "largest_force_eV_per_A": 0.071}, "notes_on_the_results": {"warnings": ["MoTe₂ has few states at its Fermi level, which its faces, strain or doping can therefore move, and it's calculated without spin–orbit coupling.", "In the joined cell, through much of the slab of MoTe₂, some distances between neighbours have changed by about 0.3 Å beyond any strain, so it may no longer have the structure that is named."]}, "run_times": ["structure search with the learned potential PET-MAD and D3 (132 atoms): 180 s on 16 vCPUs (AMD EPYC).", "r²SCAN+rVV10 relaxation of a slab in our DFT code, 5 runs (36 to 132 atoms): 58 to 645 s each on 16 vCPUs (Intel Xeon).", "r²SCAN+rVV10 single point of a slab in our DFT code, 2 runs (132 atoms): 269 to 425 s each on 60 vCPUs (AMD EPYC, Intel Xeon).", "r²SCAN+rVV10 single point of a slab in our DFT code, 3 runs (36 to 96 atoms): 121 to 400 s each on 16 vCPUs (Intel Xeon)."]}